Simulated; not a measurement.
{"material": "amorphous C₇₂H₁₃N₈Si₇ at 3.075 g/cm³", "family": "covalent amorphous films", "design": {"base": "C", "second": "H", "second_percent": 13, "third": "N", "third_percent": 8, "fourth": "Si", "fourth_percent": 7, "packing": 99}, "nominal_atomic_percent": {"C": 72.0, "H": 13.0, "N": 8.0, "Si": 7.0}, "method": "One cell of this glass, which learned potentials quenched from the melt and DFT then relaxed. One cell's values scatter about the glass's. Springs hindered gas molecules from forming while it was hot, and where there is Si they also hinder any O from bonding to C or H. The density is an input. So fast a quench leaves far more dangling bonds than a real film has, and the composition may really crystallise or unmix. VASP then calculated the cells in r²SCAN+rVV10 at one k-point, without spin. A cell counts as relaxed if no force is over 0.15 eV/Å. A learned potential proposes how the ions follow a strain or a field, and directions in which it slides are pinned. That can leave one cell's modulus a fifth too high. The moduli are Voigt's averages, an upper bound. Neighbours are counted within 0.4 Å of the sum of their covalent radii but not across four-membered rings, and their means are over the atoms other than hydrogen. The mean bond length averages each kind of bond's median, and leaves out bonds to hydrogen. The formation energy is from the elements' crystals and molecules, whose runs had their own cutoff and k-meshes, with no correction. The electrons' responses are plain r²SCAN's. The spectrum is of independent electrons on a finer mesh, with the empty bands raised by HSE06's shift. The index is at 633 nm, from ε∞ in a finite field, with that spectrum's dispersion. A defect's absorption can pull a cell's index below √ε∞.", "check_against_measurements": {"summary": "Against measurements on deposited films, at their measured densities, this method's mean error, and its root-mean-square error in a change, were: Young's modulus 15% high and 31% (9 cases, and 4 with no value); index 31% high and 76% (10 cases, and 7 with no value); dielectric constant κ 4% low and 23% (13 cases, and 1 with no value). Over amorphous materials of all sorts, they were 1% high and 2% for 50 bond lengths, and 1% high and 13% for 53 coordination numbers. The index did no better than predicting no change. No formation energy or thermal conductivity was compared.", "properties": {"Young's modulus": {"bar": "missed, with an error in a change of 31%, against a bar of 22% and 143% for predicting no change", "least_change_taken_as_resolved": "37%"}, "dielectric constant κ": {"bar": "missed, with an error in a change of 23%, against a bar of 15% and 40% for predicting no change", "least_change_taken_as_resolved": "27%"}, "mean bond length": {"bar": "missed, with an error in a change of 2.7% among films, against a bar of 2% and 22% for predicting no change", "least_change_taken_as_resolved": "4%"}, "mean coordination number": {"bar": "missed, with an error in a change of 13% (15% among films), against a bar of 10% and 69% for predicting no change", "least_change_taken_as_resolved": "17%"}}, "failed": {"refractive index": "an error in a change of 76%, against a bar of 3.5% and 18% for predicting no change"}}, "atoms_in_the_cell": {"C": 81, "H": 15, "N": 9, "Si": 8}, "density_g_per_cm3": 3.075, "youngs_modulus_gpa": 491.85, "mean_coordination": 3.755, "mean_bond_length_angstrom": 1.577, "formation_energy_ev_per_atom": 0.403, "pressure_gpa": 18.6, "bulk_modulus_gpa": 289.301, "shear_modulus_gpa": 202.134, "failures": [], "structure_from_the_learned_potential": {"cubic_cell_side_angstrom": 8.975, "positions_angstrom": {"C": [[2.048, 4.534, 7.918], [8.072, 1.17, 4.644], [7.467, 1.813, 3.341], [2.33, 0.827, 3.169], [3.281, 8.518, 0.815], [3.649, 3.736, 1.016], [8.31, 2.874, 2.528], [3.239, 2.903, 3.467], [0.146, 0.66, 0.752], [1.965, 3.548, 2.741], [6.07, 2.223, 3.535], [5.751, 2.255, 7.711], [7.516, 4.24, 2.393], [5.399, 3.546, 5.541], [1.539, 3.347, 5.84], [5.491, 2.05, 2.155], [7.838, 6.861, 1.644], [6.168, 4.707, 7.346], [1.132, 8.104, 3.995], [7.263, 2.0, 7.719], [1.006, 4.393, 6.796], [5.603, 3.664, 8.329], [4.215, 4.044, 8.587], [8.516, 5.327, 1.97], [7.539, 7.537, 0.318], [4.59, 8.842, 1.376], [1.971, 2.1, 6.587], [2.325, 7.919, 1.711], [8.472, 2.355, 5.422], [2.348, 5.93, 8.454], [4.365, 3.849, 3.316], [7.426, 6.175, 5.696], [7.082, 8.826, 6.617], [1.289, 3.94, 0.228], [1.929, 5.015, 3.089], [5.629, 3.519, 4.055], [0.493, 5.517, 3.3], [1.18, 1.426, 3.491], [7.833, 2.939, 6.636], [7.479, 4.909, 4.946], [0.762, 5.503, 5.789], [6.715, 8.469, 3.124], [6.778, 3.973, 6.129], [8.791, 3.819, 7.488], [5.563, 0.549, 0.49], [1.406, 0.942, 8.901], [6.535, 1.299, 1.3], [7.332, 0.599, 2.42], [6.075, 6.675, 6.054], [6.274, 7.653, 7.147], [3.269, 3.727, 7.647], [4.796, 3.439, 1.905], [2.76, 0.482, 8.906], [6.629, 4.638, 3.686], [2.224, 3.294, 1.248], [5.166, 5.565, 6.643], [7.081, 0.242, 5.291], [0.257, 0.404, 3.772], [0.278, 5.097, 0.572], [8.753, 0.09, 2.19], [3.438, 1.556, 2.93], [0.763, 2.817, 3.31], [7.039, 5.511, 8.177], [4.905, 2.334, 6.373], [0.278, 7.013, 3.49], [5.013, 1.237, 8.443], [7.636, 0.588, 7.673], [1.203, 7.274, 1.251], [1.036, 6.408, 0.086], [6.809, 7.226, 2.671], [0.043, 7.567, 2.11], [6.914, 6.886, 8.274], [8.176, 4.736, 8.552], [2.179, 8.425, 3.015], [8.238, 8.781, 8.788], [0.008, 4.768, 4.632], [4.454, 1.067, 2.283], [1.174, 1.868, 7.896], [3.671, 1.264, 8.126], [0.442, 3.285, 4.754], [3.41, 2.342, 7.081]], "H": [[7.712, 3.848, 0.15], [1.975, 8.697, 7.489], [2.364, 5.59, 2.263], [4.998, 7.991, 1.875], [2.985, 2.709, 4.497], [3.786, 8.957, 6.544], [2.452, 3.796, 5.479], [4.481, 6.097, 7.302], [2.702, 6.599, 7.679], [5.026, 1.398, 5.844], [8.308, 7.102, 4.004], [5.575, 1.492, 4.142], [1.866, 1.232, 5.953], [5.324, 8.031, 7.534], [2.126, 2.222, 1.105]], "N": [[8.621, 6.474, 6.247], [4.464, 4.682, 5.763], [1.322, 8.254, 6.87], [0.442, 2.937, 8.467], [4.272, 6.659, 3.818], [6.163, 8.692, 4.385], [2.093, 6.054, 5.503], [3.661, 8.397, 5.705], [5.296, 5.868, 1.284]], "Si": [[2.093, 7.739, 5.501], [8.052, 2.177, 0.612], [3.781, 5.565, 0.616], [5.577, 5.999, 2.968], [4.955, 7.655, 4.96], [3.32, 5.296, 4.366], [6.131, 4.316, 1.06], [0.134, 7.448, 7.704]]}}, "structure_relaxed_by_dft": {"cubic_cell_side_angstrom": 8.975, "positions_angstrom": {"C": [[2.053, 4.553, 7.911], [8.079, 1.162, 4.628], [7.464, 1.804, 3.319], [2.358, 0.843, 3.194], [3.287, 8.506, 0.801], [3.646, 3.774, 1.012], [8.315, 2.868, 2.515], [3.249, 2.937, 3.452], [0.157, 0.663, 0.749], [1.976, 3.558, 2.748], [6.064, 2.216, 3.513], [5.763, 2.233, 7.702], [7.526, 4.242, 2.378], [5.406, 3.537, 5.538], [1.555, 3.347, 5.835], [5.5, 2.089, 2.104], [7.835, 6.829, 1.663], [6.167, 4.686, 7.36], [1.149, 8.095, 3.995], [7.276, 2.003, 7.712], [1.013, 4.387, 6.789], [5.597, 3.626, 8.313], [4.224, 4.054, 8.579], [8.521, 5.318, 1.976], [7.508, 7.534, 0.344], [4.588, 8.871, 1.396], [1.999, 2.098, 6.574], [2.329, 7.916, 1.701], [8.512, 2.318, 5.432], [2.344, 5.959, 8.446], [4.397, 3.877, 3.289], [7.42, 6.147, 5.688], [7.051, 8.818, 6.612], [1.316, 3.935, 0.217], [1.923, 5.012, 3.101], [5.642, 3.514, 4.048], [0.492, 5.507, 3.301], [1.196, 1.436, 3.506], [7.834, 2.937, 6.629], [7.485, 4.9, 4.93], [0.735, 5.494, 5.796], [6.689, 8.454, 3.104], [6.785, 3.98, 6.136], [8.807, 3.803, 7.484], [5.597, 0.49, 0.469], [1.427, 0.942, 8.885], [6.541, 1.292, 1.283], [7.317, 0.586, 2.412], [6.086, 6.648, 6.063], [6.291, 7.633, 7.145], [3.296, 3.765, 7.619], [4.833, 3.489, 1.86], [2.777, 0.456, 8.868], [6.643, 4.624, 3.676], [2.235, 3.303, 1.242], [5.169, 5.563, 6.652], [7.085, 0.233, 5.281], [0.256, 0.397, 3.726], [0.285, 5.082, 0.571], [8.748, 0.083, 2.19], [3.447, 1.587, 2.931], [0.768, 2.82, 3.311], [6.973, 5.464, 8.319], [4.913, 2.317, 6.357], [0.287, 7.004, 3.494], [5.041, 1.197, 8.425], [7.621, 0.568, 7.666], [1.197, 7.283, 1.254], [1.04, 6.4, 0.101], [6.791, 7.202, 2.688], [0.025, 7.561, 2.122], [6.942, 6.876, 8.285], [8.184, 4.697, 8.554], [2.186, 8.439, 3.007], [8.259, 8.771, 8.779], [0.007, 4.758, 4.633], [4.448, 1.115, 2.241], [1.2, 1.869, 7.885], [3.698, 1.256, 8.117], [0.462, 3.281, 4.751], [3.434, 2.339, 7.068]], "H": [[7.721, 3.799, 0.124], [1.846, 8.787, 7.458], [2.369, 5.596, 2.284], [4.96, 8.022, 1.932], [3.037, 2.757, 4.497], [3.77, 8.951, 6.634], [2.462, 3.816, 5.484], [4.484, 6.104, 7.306], [2.69, 6.637, 7.676], [5.004, 1.393, 5.796], [8.325, 7.098, 4.031], [5.558, 1.476, 4.099], [1.892, 1.237, 5.923], [5.331, 7.971, 7.564], [2.148, 2.224, 1.112]], "N": [[8.594, 6.433, 6.274], [4.438, 4.661, 5.806], [1.239, 8.279, 6.84], [0.477, 2.931, 8.454], [4.225, 6.705, 3.869], [6.171, 8.681, 4.392], [2.063, 6.063, 5.519], [3.667, 8.37, 5.802], [5.223, 5.983, 1.326]], "Si": [[2.084, 7.75, 5.528], [8.058, 2.157, 0.605], [3.758, 5.59, 0.627], [5.506, 5.965, 3.009], [4.952, 7.668, 5.006], [3.29, 5.331, 4.392], [6.146, 4.454, 0.986], [0.111, 7.447, 7.737]]}}, "run_times": ["melt and quenches on learned NEPs in LAMMPS, and an anneal on PET-MAD-S 1.6, 6 runs (108 to 114 atoms): 4,875 to 5,199 s each on 4 vCPUs (AMD EPYC).", "r²SCAN+rVV10 relaxation in VASP, 6 runs (108 to 114 atoms): 290 to 505 s each on 16 vCPUs (AMD EPYC, Intel Xeon).", "r²SCAN response to a field in VASP (113 atoms): 1,395 s on 16 vCPUs (AMD EPYC).", "r²SCAN+rVV10 force constants in VASP (113 atoms): 813 s on 16 vCPUs (AMD EPYC).", "r²SCAN+rVV10 elastic constants in VASP, 6 runs (108 to 114 atoms): 522 to 824 s each on 16 vCPUs (AMD EPYC).", "HSE06 levels in VASP, 4 runs (108 to 114 atoms): 100 to 426 s each on 16 vCPUs (AMD EPYC).", "r²SCAN optical spectrum in VASP, 4 runs (108 to 114 atoms): 331 to 432 s each on 16 vCPUs (AMD EPYC).", "r²SCAN response to a field in VASP, with no result, 3 runs: 46 to 1,865 s each on 16 vCPUs (AMD EPYC)."]}